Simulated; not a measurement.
{"formula": "HfCo6Ga6", "space_group": "Immm", "property": "plasma frequency and Fermi velocity", "method": {"name": "r²SCAN", "program": "The DFT code and BoltzTraP2 26.3.1", "known_error": "In our tests on 28 metals, its plasma frequencies missed the measured ones by 13% in the median and were mostly too high, most of all in the magnets Fe and FeSn, at 1.7 and 2.6 times the measured."}, "notes": ["BoltzTraP2 interpolated the bands from 5035 irreducible k-points. The sums over the Fermi surface are at 300 K, without spin–orbit coupling. The plasma frequency is Drude's, unscreened. All electrons are taken to have one mean free path λ, which isn't calculated. Correlations that make electrons heavier are left out.", "These are the figures of the magnetic order that is given, and can change much with that order.", "The remaining notes are on the crystal's structure and ground state.", "r²SCAN puts the magnetic metals Cr, Fe and Co too low in energy beside many of their compounds, so one that has been made can seem unstable, most of all where that element is among its competing phases.", "r²SCAN can give a metal moments that are too large, or that the real one lacks, and can choose the wrong order."], "caution": "Some of these results are doubtful; see the notes after them.", "values": {"plasma_frequency_eV": 1.29, "rms_fermi_velocity_1e5_m_per_s": 1.98, "resistivity_times_mean_free_path_1e-16_ohm_m2": 65.0, "lowest_plasma_frequency_eV": 0.94, "highest_plasma_frequency_eV": 1.67, "resistivity_times_mean_free_path_along_best_axis_1e-16_ohm_m2": 39.5, "resistivity_times_mean_free_path_along_worst_axis_1e-16_ohm_m2": 110}, "structure": {"cell": {"a": 4.929, "b": 8.295, "c": 8.437}, "sites": [["Hf", "2a", 0, 0, 0], ["Co", "4h", 0, 0.2617, 0.5], ["Co", "8k", 0.25, 0.25, 0.25], ["Ga", "4g", 0, 0.3405, 0], ["Ga", "4i", 0, 0, 0.344], ["Ga", "4j", 0.5, 0, 0.183]], "relaxed_in": "r²SCAN", "starting_structure": "a calculated one from the Alexandria database"}, "ground_state": {"method": "r²SCAN", "program": "dft", "energy_above_hull_meV_per_atom": 16, "magnetic_order": "antiferromagnetic"}, "notes_on_the_results": {"notes": ["The plasma frequency is 1.67 eV along b, 1.15 along c and 0.94 along a, with a root mean square of 1.29. On their own k-mesh, these sums have 0.22 states per eV and atom at the Fermi level.", "The resistivity times λ is 39.5 × 10⁻¹⁶ Ω m² along b, 85.5 along c and 110 along a, with a harmonic mean of 65.0.", "In this method it has few carriers, whose number rests on a slight overlap of the bands, so these figures are only rough."]}, "run_times": {"this_property": ["r²SCAN single point with band energies, 40 runs (26 atoms, 250 k-points, spin-polarised): from 74 s (bands at 52 k-points) to 4.3 min (bands at 296 k-points) on 16 vCPUs, summing to 1.9 h.", "BoltzTraP2, band interpolation and Boltzmann transport, 5 runs (26 atoms): from 5 s (28 bands, 52 irreducible k-points) to 33 s (30 bands, 1,840 irreducible k-points) on 4 vCPUs (AMD EPYC), summing to 61 s.", "BoltzTraP2, band interpolation and Boltzmann transport (26 atoms, 30 bands, 5,035 irreducible k-points): 1.9 min on 32 vCPUs (AMD EPYC).", "Together these used 32 vCPU-hours."]}}